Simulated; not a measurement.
{"formula": "Rb2CuF5", "space_group": "P4/mmm", "property": "orbital make-up of the electronic states", "method": {"name": "r²SCAN, with Löwdin's projections of the states", "program": "our DFT code", "known_error": "In our tests on 61 crystals, our DFT code and VASP agreed within 0.05 eV on a centre and 1 point on a share nine times in ten, but another choice of orbitals often changes a share by 10 to 60% of itself, and typically moves a centre by 0.1 eV, or by 0.3 for an early metal's d and 0.7 for a metal's p."}, "notes": ["Our DFT code projects the states on free atoms' orbitals, made orthogonal by Löwdin's method, and our own script averages over energy, so counts and shares are approximate.", "A shell's centre is the mean energy of the middle 80% of its filled states, over all its element's atoms, and its marks are the means around their 10% and 90% points. Its count includes its share of the bonds, so a formally empty shell has one too.", "What a shell has below the lowest energy that is counted, as in the 2s bands of N, O and F, is left out, so its count can be short.", "Energies are from the valence-band top, and states are counted down to −12 eV, or −17 for Rb 4p. A shell may have gaps between its marks, so its centre is a mean and needn't be a level. Weight in a distant band can pull a mark far out, and the centre too.", "The shares of the highest filled and the lowest empty state are means over any states that are degenerate with them. Those within 0.3 eV can differ, since a flatter band nearby can outweigh that state.", "The rest of the states lies in shells that aren't named, such as most elements' outer s, or in no orbital, as between the atoms. Most metals' empty p shells aren't projected on, so their neighbours' counts and shares take in part of that weight.", "These states are calculated without spin–orbit coupling, which would split Rb 4p.", "The remaining notes are on the crystal's structure and ground state.", "r²SCAN can choose the wrong magnetic order, or give one to a crystal that really has none."], "caution": "The crystal's structure or ground state is in some doubt; see the notes after the results.", "values": {"filled_shells": {"Rb 4p": {"electrons_per_atom": 6.0, "centre_eV": -7.36, "lower_mark_eV": -7.5, "upper_mark_eV": -7.0}, "Cu 3d": {"electrons_per_atom": 8.7, "centre_eV": -3.36, "lower_mark_eV": -5.4, "upper_mark_eV": -0.9}, "F 2p": {"electrons_per_atom": 5.7, "centre_eV": -1.9, "lower_mark_eV": -4.5, "upper_mark_eV": -0.8}}, "shares_within_0.3_eV_of_the_valence_band_top_percent": {"F 2p": 71, "Cu 3d": 28, "the rest": 2}, "shares_within_0.3_eV_of_the_conduction_band_bottom_percent": {"Cu 3d": 59, "F 2p": 38, "the rest": 3}, "shares_of_the_highest_filled_state_percent": {"F 2p": 71, "Cu 3d": 27, "the rest": 2}, "shares_of_the_lowest_empty_state_percent": {"Cu 3d": 62, "F 2p": 34, "the rest": 4}}, "structure": {"cell": {"a": 6.173, "c": 3.838}, "sites": [["Rb", "2e", 0, 0.5, 0.5], ["Cu", "1a", 0, 0, 0], ["F", "1b", 0, 0, 0.5], ["F", "4j", 0.215, 0.215, 0]], "relaxed_in": "r²SCAN", "starting_structure": "a calculated one, made by putting other elements into a structure from the Materials Project or the Crystallography Open Database and relaxing it with the learned potential PET-OMat"}, "ground_state": {"method": "r²SCAN", "program": "our DFT code", "energy_above_hull_meV_per_atom": 0, "magnetic_order": "antiferromagnetic"}, "notes_on_the_results": {"notes": ["The highest energy at which Rb 4p holds most of the states is −6.99 eV, and the next band begins 0.50 eV above that.", "The remaining notes are on the crystal's structure and ground state.", "Without a U, the gap in r²SCAN of a compound with moments on an open d shell can be several times too narrow."]}, "run_times": {"this_property": ["Our DFT code, r²SCAN single point with density of states (16 atoms, 5×5×5 k-mesh, 10×10×10 k-mesh for the density of states, spin-polarised): 56 s on 16 vCPUs (Intel Xeon)."]}}